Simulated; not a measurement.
{"formula": "Sr2GaSbO6", "space_group": "I4/m", "property": "point defect", "of": {"defect": "N on O's site", "site": ["O", "4e", 0, 0, 0.2513]}, "method": {"name": "r²SCAN supercell at one k-point, searched from several starting structures in PBEsol, corrected for its size, and set against HSE06's band edges", "program": "VASP 6.6.1, with our DFT code for the band edges and the permittivity, and pydefect 0.10.1 for the correction", "known_error": "Twenty-four acceptors' levels were 0.26 eV from measured ones on average, and mostly too deep; formation energies were 0.5 eV off for Schottky and Frenkel pairs, nearly all in halides, and a like calculation of neutral oxygen vacancies was 0.8 eV off."}, "notes": ["N₂ and O₂ are taken as no richer than at 1000 K and 1 bar, and all else is at 0 K.", "Each charge's spin was chosen at a k-point that splits degenerate levels, and in PBEsol unless another came close there, so a higher one may be the true one. Only the nearest neighbours are listed, so longer bonds may be left out. HSE06 often makes so wide a gap too narrow, by a few tenths of an eV or, in the widest, by over 2 eV, so levels may lie further from one edge or both than is given, and one just inside the true gap may be missed. The edges' error also passes into the formation energies of charged states, and of those with a shallow or localised carrier.", "The remaining notes are on the crystal's structure and ground state.", "The gap in r²SCAN is typically 20 to 30% too narrow, by our tests."], "values": {"host_band_gap_eV": 3.23, "stable_charges": [1, 0, -1], "transition_levels": [{"charges": "+1/0", "above_valence_band_eV": 1.35, "below_conduction_band_eV": 1.88}, {"charges": "0/-1", "above_valence_band_eV": 2.24, "below_conduction_band_eV": 0.99}], "formation_energy_with_fermi_level_at_valence_band_top_eV": {"+1": 2.12, "0": 3.48, "-1": 5.72}, "formation_energy_with_fermi_level_in_mid_gap_eV": 3.48, "growth_for_these_energies": {"favours_the_defect": "most", "chemical_potentials_from_elements_at_0_K_eV": {"N": -1.03, "O": -2.59}, "in_equilibrium_with": ["N₂ gas at 1000 K and 1 bar", "solid Sr₃Ga₄O₉ from the Materials Project", "solid Sr₆Sb₂O₁₁ (structure by analogy)", "solid Sr₂Sb₂O₅ (structure by analogy)"]}, "unpaired_electrons": {"+1": 2, "0": 1, "-1": 0}, "capture_of_a_carrier": {"charge_before": -1, "captures": "hole", "zero_phonon_line_eV": 2.24, "relaxation_energy_eV": 1.01, "mean_phonon_energy_meV": 50, "huang_rhys_factor": 20.3, "classical_barrier_to_nonradiative_capture_eV": 0.37, "emission_peak_if_radiative_eV": 1.23, "emission_width_at_300_K_eV": 0.61}}, "structure": {"cell": {"a": 5.535, "c": 7.961}, "sites": [["Sr", "4d", 0, 0.5, 0.25], ["Ga", "2a", 0, 0, 0], ["Sb", "2b", 0, 0, 0.5], ["O", "4e", 0, 0, 0.2513], ["O", "8h", 0.2151, 0.2847, 0]], "relaxed_in": "r²SCAN", "starting_structure": "a calculated one from the Materials Project"}, "ground_state": {"method": "r²SCAN", "program": "our DFT code", "energy_above_hull_meV_per_atom": 0, "magnetic_order": "none"}, "notes_on_the_results": {"notes": ["Charges from +1 to −1 were calculated, in a supercell of 60 atoms whose images lie 9.6 Å apart. There, at one mean-value k-point, away from Γ, VASP relaxed ten defect structures with PBEsol, and then, with r²SCAN, the best at each charge that the defect held. A relaxation stops, often at its first step in the second functional, once it is predicted to gain under 4 meV more in the first or 8 meV in the second, and that gain is counted. One that runs out of steps may have up to 50 meV left. The size correction (after Kumagai and Oba) uses a static permittivity of 17.3 to 17.6 by axis. Of two sites it is on the one that is lowest at a charge of −1, by 0.00 eV in PBEsol. Its other charges were started only there, and on another site its levels may differ.", "Aligned by the mean electrostatic potential, HSE06's valence-band top lies 0.84 eV below r²SCAN's, and its conduction-band bottom 0.22 eV above r²SCAN's, whose gap is 2.18 eV with the supercell's settings. These values leave out spin–orbit coupling, which hardly changes the ground state's gap. Unless it is said below, a deep level stays put while those edges move, so its depth changes by that edge's shift.", "At a charge of −1, it has 1 Ga at 1.92 Å, 1 Sb at 1.95 Å and 4 Sr at 2.72 Å, where O had 1 Sb at 1.98 Å, 1 Ga at 2.00 Å and 4 Sr at 2.77 Å. At a charge of 0, with one unpaired electron and 73% of the atoms' spin on one N, it has 1 Ga at 1.99 Å, 1 Sb at 2.03 Å and 4 Sr at 2.79 to 2.82 Å, where O had 1 Sb at 1.98 Å, 1 Ga at 2.00 Å and 4 Sr at 2.77 Å. At a charge of +1, with two unpaired electrons and 70% of the atoms' spin on one N, it has 1 Ga at 2.05 Å, 1 Sb at 2.11 Å and 4 Sr at 2.85 to 2.91 Å, where O had 1 Sb at 1.98 Å, 1 Ga at 2.00 Å and 4 Sr at 2.77 Å.", "At a charge of −1 the defect can capture a hole from the valence-band top, which frees 2.24 eV. The atoms then move, by 2.4 amu^½ Å in mass-weighted distance, and give 1.01 eV to phonons, so the emission peaks at 1.23 eV. Of that relaxation, 0.41 eV is the correction for the cell's size, mostly for the ions' polarisation beyond it. The motion and its forces are only those within the cell. By the forces that set off that motion, the phonons' mean energy is 50 meV, and so the Huang–Rhys factor is 20. That makes the band 0.53 eV wide at half its height in the cold, and 0.61 eV at 300 K. The two states' parabolas cross 0.37 eV up, which is the classical barrier to capture without light. Any error in HSE06's gap passes into these energies. Stiff modes rule the phonons' mean energy, so the Huang–Rhys factor is a lower bound. The hole is taken from its band's edge, though by this method it first traps itself in this crystal, by 0.35 eV, which would lower the zero-phonon line by as much. In our tests in GaN, this method's emission peaks were 0.15 to 0.9 eV too low."]}, "run_times": {"this_property": ["Our DFT code, HSE06 single point with band energies (10 atoms, 4×4×4 k-mesh, bands at 2 k-points): 12 s on 16 vCPUs (AMD EPYC).", "Our DFT code, r²SCAN single point with band energies (10 atoms, 6×6×6 k-mesh, bands at 4 k-points): 12 s on 4 vCPUs (Intel Xeon Platinum 8259CL).", "Our DFT code, r²SCAN DFPT Γ-point phonons, permittivity and Born charges with their ground state (10 atoms, 5×5×5 k-mesh, further k-points of its own for the field's response): 45 s on 4 vCPUs (AMD EPYC 9R45).", "pydefect, finite-size charge corrections, 11 runs: 2 to 4 s each on 4 vCPUs, summing to 29 s.", "Its runs, timed or not, include those on the perfect crystal, and any on an element, but not those behind its hull of competing phases."]}}